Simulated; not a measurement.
{"formula": "CoS6F2", "space_group": "P-1", "property": "effective masses", "method": {"name": "r²SCAN+rVV10 without spin–orbit coupling or phonons, as the bare bands' conductivity masses, averaged over each edge's carriers at 300 K", "program": "The DFT code and BoltzTraP2 26.3.1", "known_error": "We have no test on magnets or on bands as narrow as its electrons' and holes', whose masses depend strongly on the functional, and whose real carriers often hop as small polarons."}, "notes": ["A carrier's mass is the harmonic mean over directions.", "The distance to the next band is the least at one k-point, among the states within 0.1 eV of the edge.", "The moments are held in their order, which a real crystal may have lost at 300 K. Another order, even of nearly the same energy, can halve or double a heavy mass.", "Values are capped at 50 mₑ. A heavier mass is only rough, and the interpolation's noise can make it far too light.", "The remaining notes are on the crystal's structure and ground state.", "Without a U, the gap in r²SCAN+rVV10 of a compound with moments on an open d shell can be several times too narrow.", "r²SCAN+rVV10 can choose the wrong magnetic order, or give one to a crystal that really has none."], "caution": "Some of these results are doubtful; see the notes after them.", "values": {"electron_mass_mₑ": 18, "electron_masses_by_direction_mₑ": {"at 20° from b": 8.4, "at 10° from the normal to the ab plane": 37, "at 20° from the normal to the bc plane": "over 50"}, "electron_density_of_states_mass_mₑ": 14, "effective_density_of_conduction_states_at_300_K_per_cm3": 1.3e+21, "distance_to_the_next_conduction_band_of_its_spin_eV": 0.35, "hole_mass_mₑ": 3.1, "hole_masses_by_direction_mₑ": {"at 9° from [1−11]": 2.1, "at 31° from the normal to the bc plane": 3.0, "at 15° from [011]": 6.3}, "hole_density_of_states_mass_mₑ": 4.7, "effective_density_of_valence_states_at_300_K_per_cm3": 2.5e+20, "distance_to_the_next_valence_band_of_its_spin_eV": 0.14}, "structure": {"cell": {"a": 3.601, "b": 6.89, "c": 6.711, "alpha": 76.96, "beta": 84.27, "gamma": 85}, "sites": [["Co", "1a", 0, 0, 0], ["S", "2i", -0.0569, 0.4287, 0.2415], ["S", "2i", 0.1494, 0.6975, 0.2652], ["S", "2i", 0.1692, 0.2311, 0.4815], ["F", "2i", 0.4511, 0.9333, 0.8449]], "relaxed_in": "r²SCAN+rVV10", "starting_structure": "a calculated one from the Alexandria database"}, "ground_state": {"method": "r²SCAN+rVV10", "program": "dft", "energy_above_hull_meV_per_atom": 199, "magnetic_order": "antiferromagnetic"}, "notes_on_the_results": {"notes": ["Electrons: 8.40 mₑ at 20° from b, 37.4 at 10° from the normal to the ab plane and 56 at 20° from the normal to the bc plane, with a harmonic mean of 18.3. Their density-of-states mass, with all bands and valleys, is 13.8 mₑ. At the edge's own wavevector, the next band of its spin lies 0.41 eV higher. Among the states within 0.1 eV of the edge, that vertical distance falls to about 0.35 eV.", "The gap of these bands, 1.29 eV, is well under HSE06's, 2.38, but HSE06 can overstate the gaps of such compounds, so either may be the nearer.", "The magnetic cell is twice as large as the crystal's primitive cell. That folds the bands, so the next band can be the same one, brought from another wavevector."]}, "run_times": {"this_property": ["r²SCAN+rVV10 single point with band energies, 6 runs (18 atoms, 135 k-points, spin-polarised): from 22 s (bands at 2 k-points) to 88 s (bands at 320 k-points) on 16 vCPUs (AMD EPYC), summing to 5.4 min.", "BoltzTraP2, band interpolation and Boltzmann transport (18 atoms, 10 bands, 614 irreducible k-points): 11 s on 4 vCPUs (Intel Xeon).", "Together these used 88 vCPU-minutes."]}}